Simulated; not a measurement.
{"formula": "BaCaMgSbP", "space_group": "Cmc2_1", "property": "point defect", "of": {"defect": "C on P's site"}, "method": {"name": "r²SCAN+rVV10 supercell at one k-point, searched from several starting structures in PBEsol, corrected for its size, and set against HSE06's band edges", "program": "VASP 6.6.1, with our DFT code for the band edges and the permittivity, and pydefect 0.10.1 for the correction", "known_error": "Twenty-four acceptors' levels were 0.26 eV from measured ones on average, and mostly too deep; formation energies were 0.5 eV off for Schottky and Frenkel pairs, nearly all in halides, and a like calculation of neutral oxygen vacancies was 0.8 eV off."}, "notes": ["Charges from +1 to −1 were calculated, in a supercell of 50 atoms whose images lie 11.8 Å apart. There, at one mean-value k-point, away from Γ, VASP relaxed ten defect structures with PBEsol, and then, with r²SCAN+rVV10, the best at each charge that the defect held. A relaxation stops, often at its first step in the second functional, once it is predicted to gain under 4 meV more in the first or 8 meV in the second, and that gain is counted. One that runs out of steps may have up to 50 meV left. The size correction (after Kumagai and Oba) uses a static permittivity of 13.8 to 16.6 by axis.", "Only the nearest neighbours are listed, so longer bonds may be left out.", "The remaining notes are on the crystal's structure and ground state.", "Without spin–orbit coupling, a narrow gap in r²SCAN+rVV10 of a compound of Sb, Te, Hg or Tl can be too wide as well as too narrow."], "structure": {"cell": {"a": 4.514, "b": 17.364, "c": 7.668}, "sites": [["Ba", "4a", 0, 0.2166, 0], ["Ca", "4a", 0, 0.0333, 0.3654], ["Mg", "4a", 0, 0.4073, 0.1951], ["Sb", "4a", 0, 0.4344, 0.5741], ["P", "4a", 0, 0.1574, 0.6087]], "relaxed_in": "r²SCAN+rVV10", "starting_structure": "a calculated one from the Open Quantum Materials Database"}, "values": {"host_band_gap_eV": 1.3, "stable_charges": [0, -1], "transition_levels": [{"charges": "0/-1", "above_valence_band_eV": 0.6, "below_conduction_band_eV": 0.7}], "formation_energy_with_fermi_level_at_valence_band_top_eV": {"0": 2.3, "-1": 2.9}, "formation_energy_with_fermi_level_in_mid_gap_eV": 2.25, "growth_for_these_energies": {"favours_the_defect": "most", "chemical_potentials_from_elements_at_0_K_eV": {"C": -0.1, "P": -2.58}, "in_equilibrium_with": ["the phases into which the crystal would decompose, in its place", "solid BaCaMgP₂ from OQMD", "solid BaCaMgSb₂ (structure by analogy)", "solid Ba₂Mg₁₇ from the Materials Project", "solid Ba₅Sb₃ from the Materials Project", "solid Ca₂C₃ from our own calculations", "solid BaCa₂Sb₂ (structure by analogy)"]}, "unpaired_electrons": {"0": 1, "-1": 0}, "capture_of_a_carrier": {"charge_before": 0, "captures": "electron", "zero_phonon_line_eV": 0.7, "relaxation_energy_eV": 0.32, "mean_phonon_energy_meV": 23, "huang_rhys_factor": 13.6, "classical_barrier_to_nonradiative_capture_eV": 0.12, "emission_peak_if_radiative_eV": 0.38, "emission_width_at_300_K_eV": 0.31}}, "ground_state": {"method": "r²SCAN+rVV10", "program": "our DFT code", "energy_above_hull_meV_per_atom": 21, "magnetic_order": "none"}, "notes_on_the_results": {"notes": ["Aligned by the mean electrostatic potential, HSE06's valence-band top lies 0.21 eV below r²SCAN+rVV10's, and its conduction-band bottom 0.09 eV above r²SCAN+rVV10's, whose gap is 1.00 eV with the supercell's settings. These values leave out spin–orbit coupling, which narrows the ground state's gap by 0.08 eV. Unless it is said below, a deep level stays put while those edges move, so its depth changes by that edge's shift.", "At a charge of −1, it has 2 Mg at 2.28 Å, 1 Ca at 2.56 Å and 3 Ba at 2.95 to 3.09 Å, where P had 2 Mg at 2.61 Å, 1 Ca at 2.85 Å and 3 Ba at 3.17 to 3.25 Å. At a charge of 0, with one unpaired electron and 71% of the atoms' spin on one C, it has 2 Mg at 2.31 Å, 1 Ca at 2.62 Å and 3 Ba at 2.91 to 3.36 Å, where P had 2 Mg at 2.61 Å, 1 Ca at 2.85 Å and 3 Ba at 3.17 to 3.25 Å.", "These energies put the crystal 21 meV per atom above its competing phases of other formulas, which is within the functional's error, so it is taken as level with them, which narrows the chemical potentials' range or fixes them.", "At a charge of 0 the defect can capture an electron from the conduction-band bottom, which frees 0.70 eV. The atoms then move, by 3.3 amu^½ Å in mass-weighted distance, and give 0.32 eV to phonons, so the emission peaks at 0.38 eV. Of that relaxation, 0.09 eV is the correction for the cell's size, mostly for the ions' polarisation beyond it. The motion and its forces are only those within the cell. By the forces that set off that motion, the phonons' mean energy is 23 meV, and so the Huang–Rhys factor is 14. That makes the band 0.20 eV wide at half its height in the cold, and 0.31 eV at 300 K. The two states' parabolas cross 0.12 eV up, which is the classical barrier to capture without light. Any error in HSE06's gap passes into these energies. Stiff modes rule the phonons' mean energy, so the Huang–Rhys factor is a lower bound. In our tests in GaN, this method's emission peaks were 0.15 to 0.9 eV too low."]}, "run_times": {"this_property": ["Our DFT code, r²SCAN single point, 2 runs (10 atoms): 9 s (36 k-points) and 18 s (160 k-points) on 4 vCPUs (AMD EPYC).", "Our DFT code, r²SCAN single point with band energies, 2 runs (10 atoms, 36 k-points): 15 s (bands at 17 k-points) and 26 s (bands at 62 k-points) on 4 vCPUs (AMD EPYC).", "Our DFT code, HSE06 single point with band energies (10 atoms, 48 k-points, bands at 1 k-point): 1.9 min on 16 vCPUs (Intel Xeon).", "Our DFT code, r²SCAN single point with band energies (10 atoms, 80 k-points, bands at 4 k-points): 23 s on 4 vCPUs (Intel Xeon).", "Our DFT code, r²SCAN DFPT Γ-point phonons, permittivity and Born charges with their ground state (10 atoms, 80 k-points, 270-point k-mesh for the density and further k-points of its own for the field's response): 2.5 min on 16 vCPUs (Intel Xeon).", "pydefect, finite-size charge corrections, 17 runs: 1 to 4 s each on 4 vCPUs (AMD EPYC), summing to 43 s.", "Its runs, timed or not, include those on the perfect crystal, and any on an element, but not those behind its hull of competing phases."]}}